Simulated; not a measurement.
{"formula": "SrCr2(SeO3)4", "space_group": "P2/m", "property": "electric field gradients and quadrupole couplings", "method": {"name": "r²SCAN+U (U = 1 eV on Cr)", "program": "dft", "known_error": "In our tests on 74 crystals, none a known magnet or with a U, 83 quadrupole couplings lay typically 10% from the measured ones, but small ones can be far off, and in four salts with nearly degenerate d orbitals Fe's Mössbauer splittings were mostly 1.6 to 3 times too large."}, "notes": ["The gradients are for atoms at rest. Vzz is the tensor's principal value of largest size. A coupling is the size of eQVzz/h, for the isotope's tabulated quadrupole moment Q (Stone, IAEA, INDC(NDS)-0833, 2021). A site's number counts its element's sites in the structure's order.", "The gradients are those of the magnetic state, whose order, uneven filling of the orbitals or slight distortion can give a site a gradient or an asymmetry that the structure's symmetry forbids. Where it makes a site's atoms differ, the largest is given. An NQR line leaves out the hyperfine field of that order, which would split it.", "The remaining notes are on the crystal's structure and ground state.", "In our tests on oxides, the gap in r²SCAN with a U missed measured ones by 0.5 eV on average, and was about as often too wide as too narrow.", "r²SCAN+U can choose the wrong magnetic order, or give one to a crystal that really has none."], "caution": "Some of these results are doubtful; see the notes after them.", "values": {"sites": {"Sr": {"Vzz_1e21_V_per_m2": 2.59, "asymmetry": 0.91, "isotope": "87Sr", "quadrupole_coupling_size_MHz": 19.1, "highest_NQR_line_MHz": 2.96}, "Cr1": {"Vzz_1e21_V_per_m2": 1.2, "asymmetry": 0.67, "isotope": "53Cr", "quadrupole_coupling_size_MHz": 4.34, "highest_NQR_line_MHz": 2.33}, "Cr2": {"Vzz_1e21_V_per_m2": 1.77, "asymmetry": 0.05, "isotope": "53Cr", "quadrupole_coupling_size_MHz": 6.43, "highest_NQR_line_MHz": 3.22}, "Se1": {"Vzz_1e21_V_per_m2": -35.9, "asymmetry": 0.04}, "Se2": {"Vzz_1e21_V_per_m2": -36.0, "asymmetry": 0.03}, "O1": {"Vzz_1e21_V_per_m2": 14.1, "asymmetry": 0.1, "Vzz_axis": "towards a neighbouring Se", "isotope": "17O", "quadrupole_coupling_size_MHz": 8.75, "highest_NQR_line_MHz": 2.62}, "O2": {"Vzz_1e21_V_per_m2": 14.4, "asymmetry": 0.05, "Vzz_axis": "towards a neighbouring Se", "isotope": "17O", "quadrupole_coupling_size_MHz": 8.89, "highest_NQR_line_MHz": 2.67}, "O3": {"Vzz_1e21_V_per_m2": 13.5, "asymmetry": 0.45, "Vzz_axis": "towards a neighbouring Se", "isotope": "17O", "quadrupole_coupling_size_MHz": 8.36, "highest_NQR_line_MHz": 2.42}, "O4": {"Vzz_1e21_V_per_m2": 13.7, "asymmetry": 0.46, "Vzz_axis": "towards a neighbouring Se", "isotope": "17O", "quadrupole_coupling_size_MHz": 8.51, "highest_NQR_line_MHz": 2.46}}}, "structure": {"cell": {"a": 7.035, "b": 5.348, "c": 7.095, "beta": 91.46}, "sites": [["Sr", "1a", 0, 0, 0], ["Cr", "1c", 0, 0, 0.5], ["Cr", "1e", 0.5, 0.5, 0], ["Se", "2m", 0.4139, 0, 0.7778], ["Se", "2n", 0.2095, 0.5, 0.3951], ["O", "2m", 0.2705, 0, 0.5836], ["O", "2n", 0.4002, 0.5, 0.2577], ["O", "4o", 0.0726, 0.2555, 0.3087], ["O", "4o", 0.3184, 0.236, 0.912]], "relaxed_in": "r²SCAN+U (U = 1 eV on Cr)", "starting_structure": "a guess, made by putting other elements into another crystal's structure, and relaxing or resizing it with learned potentials"}, "ground_state": {"method": "r²SCAN+U", "program": "dft", "energy_above_hull_meV_per_atom": 0, "magnetic_order": "antiferromagnetic"}, "notes_on_the_results": {"notes": ["By Löwdin's projections, O1's p orbital along the axis of Vzz holds 1.41 electrons, and the two across it 1.80 each on average; O2's p orbital along the axis of Vzz holds 1.41 electrons, and the two across it 1.80 each on average; O4's p orbital along the axis of Vzz holds 1.40 electrons, and the two across it 1.78 each on average. These counts move charge from anions to cations, so they compare only between sites with like neighbours, and to about 0.03 electron. In our tests such counts followed large changes of a gradient, but not always those of about 10%.", "Where the asymmetry is near 1, Vzz's sign and axis say little.", "The remaining notes are on the crystal's structure and ground state.", "In rougher runs, whose k-points may differ, another magnetic order lies only 1.8 meV per Cr above the one that is given, and has a gap in r²SCAN+U that is about 0.4 eV narrower."]}, "run_times": {"this_property": ["r²SCAN+U single point with electric field gradients (38 atoms, 96 k-points, spin-polarised): 78 s on 16 vCPUs (AMD EPYC).", "r²SCAN+U single point (38 atoms, 96 k-points, spin-polarised): 88 s on 16 vCPUs (AMD EPYC).", "Together these used 44 vCPU-minutes."]}}